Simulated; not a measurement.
{"formula": "Ca2Bi2O5", "space_group": "P-1", "property": "elastic stiffness", "method": {"name": "r²SCAN, from the stresses under strains of about 1% with the atoms relaxed, at 0 K", "program": "dft", "known_error": "In our tests of r²SCAN on semiconductors and insulators without moments, the bulk modulus was typically 6% from the measured one (167 crystals), and the shear modulus 4%, mostly too high (57)."}, "notes": ["The constants are the independent ones, in Voigt's notation, with x along a and y in the plane of a and b.", "The first three moduli are a polycrystal's, as Hill's means of Reuss's and Voigt's bounds, and they give the sound speeds and the Debye temperature. The hydrostatic bulk modulus is a single crystal's, in the limit of zero pressure. The minimum conductivity is Cahill's estimate of what vibrations alone would carry in the same solid fully disordered, at high temperature, and isn't the crystal's.", "An elastically stable crystal can still have unstable vibrations.", "The values leave out spin–orbit coupling."], "caution": "The crystal's structure or ground state is in some doubt; see the notes after the results.", "values": {"bulk_modulus_GPa": 47.6, "shear_modulus_GPa": 27.4, "young_modulus_GPa": 69.0, "poisson_ratio": 0.26, "elastically_stable": true, "elastic_constants_GPa": {"C11": 107, "C12": 24.7, "C13": 28.5, "C22": 69.4, "C23": 35.9, "C33": 99.6, "C44": 33.2, "C55": 32.5, "C66": 20.3, "C14": -4.5, "C15": 0.5, "C16": 5.9, "C24": 12.4, "C25": 3.4, "C26": 11.4, "C34": 8.5, "C35": 3.5, "C36": 0.2, "C45": 0.6, "C46": 1.4, "C56": 3.8}, "density_g_per_cm3": 6.43, "hydrostatic_bulk_modulus_GPa": 44.8, "bulk_modulus_bounds_GPa": [44.8, 50.5], "shear_modulus_bounds_GPa": [25.2, 29.7], "universal_anisotropy_index": 1.0, "bulk_over_shear_modulus": 1.74, "young_moduli_along_x_y_z_GPa": [91.7, 46.1, 75.9], "linear_compressibilities_along_x_y_z_per_TPa": [5.58, 12.3, 4.44], "longitudinal_sound_speed_km_per_s": 3.62, "transverse_sound_speed_km_per_s": 2.07, "mean_sound_speed_km_per_s": 2.3, "debye_temperature_K": 268, "minimum_lattice_thermal_conductivity_W_per_m_K": 0.66}, "measured": ["Measured: density 6.468 g/cm³ (from XRD lattice parameters)."], "structure": {"cell": {"a": 10.112, "b": 10.165, "c": 10.524, "alpha": 107.45, "beta": 116.87, "gamma": 93.32}, "sites": [["Ca", "2i", 0.0232, 0.4407, 0.3368], ["Ca", "2i", 0.071, 0.6709, 0.161], ["Ca", "2i", 0.1552, 0.9101, 0.9771], ["Ca", "2i", 0.2992, 0.2841, 0.1855], ["Ca", "2i", 0.3947, 0.653, 0.4848], ["Ca", "2i", 0.3993, 0.8426, 0.8538], ["Bi", "2i", 0.0727, 0.8116, 0.5341], ["Bi", "2i", 0.189, 0.0734, 0.3326], ["Bi", "2i", 0.2507, 0.1655, 0.8215], ["Bi", "2i", 0.2926, 0.5572, 0.0138], ["Bi", "2i", 0.3484, 0.4248, 0.6478], ["Bi", "2i", 0.4793, 0.9305, 0.3051], ["O", "2i", 0.0248, 0.0636, 0.7223], ["O", "2i", 0.0722, 0.5858, 0.9231], ["O", "2i", 0.1029, 0.1203, 0.1382], ["O", "2i", 0.12, 0.4239, 0.5786], ["O", "2i", 0.1362, 0.769, 0.7366], ["O", "2i", 0.152, 0.6708, 0.4081], ["O", "2i", 0.1949, 0.3403, 0.9668], ["O", "2i", 0.2228, 0.8829, 0.22], ["O", "2i", 0.3015, 0.959, 0.6773], ["O", "2i", 0.3254, 0.4049, 0.4339], ["O", "2i", 0.3315, 0.0897, 0.9968], ["O", "2i", 0.3251, 0.606, 0.232], ["O", "2i", 0.3991, 0.8324, 0.0724], ["O", "2i", 0.4286, 0.1331, 0.3409], ["O", "2i", 0.441, 0.638, 0.7257]], "relaxed_in": "r²SCAN", "starting_structure": "a calculated one from the Materials Project"}, "ground_state": {"method": "r²SCAN", "program": "dft", "energy_above_hull_meV_per_atom": 7, "magnetic_order": "none"}, "notes_on_the_results": {"notes": ["The remaining notes are on the crystal's structure and ground state.", "Learned potentials relaxed some other structures of this formula and put them higher, and DFT didn't calculate them, so one may still be lower.", "Without spin–orbit coupling, a wide gap in r²SCAN of an oxide of Bi is typically within about 10% of the measured edge of absorption."]}, "run_times": {"this_property": ["r²SCAN relaxation in a fixed cell for the elastic constants, 13 runs (54 atoms, 3×3×3 k-mesh): from 70 s (5 steps) to 2.4 min (7 steps) on 16 vCPUs (AMD EPYC), summing to 25 min."]}}